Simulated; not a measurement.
{"formula": "LiCaMnCl5", "space_group": "C2/c", "property": "band gap", "method": {"name": "HSE06, without phonons or spin–orbit coupling", "program": "dft"}, "notes": ["Excitations within a partly filled d shell can absorb light far below this gap.", "The remaining notes are on the crystal's structure and ground state.", "r²SCAN+U+rVV10 can choose the wrong magnetic order, or give one to a crystal that really has none."], "caution": "The crystal's structure or ground state is in some doubt; see the notes after the results.", "values": {"band_gap_eV": 5.94, "gap_type": "direct", "valence_top_at": "Γ", "conduction_bottom_at": "Γ", "least_direct_gap_eV": 5.94, "sizes_of_the_largest_moments_within_atomic_spheres_μB": {"Mn": 4.35}}, "structure": {"cell": {"a": 10.189, "b": 10.222, "c": 10.114, "beta": 119.79}, "sites": [["Li", "4e", 0, 0.3063, 0.25], ["Ca", "4a", 0, 0, 0], ["Mn", "4e", 0, 0.6293, 0.25], ["Cl", "4e", 0, 0.0818, 0.25], ["Cl", "8f", 0.0316, 0.2613, 0.9686], ["Cl", "8f", 0.194, 0.4639, 0.3341]], "relaxed_in": "r²SCAN+U+rVV10 (U = 1.7 eV on Mn)", "starting_structure": "a calculated one from the Alexandria database"}, "ground_state": {"method": "r²SCAN+U+rVV10", "program": "dft", "energy_above_hull_meV_per_atom": 99, "band_gap_eV": 5.07, "magnetic_order": "antiferromagnetic", "kind_of_order_is_decided_in_this_method": false}, "notes_on_the_results": {"notes": ["The remaining notes are on the crystal's structure and ground state.", "The magnetic order is undecided, since the lowest states are too close to rank with confidence.", "The gap depends on the order: in r²SCAN+U+rVV10 and on the same k-points, another state, with a net moment of 5.0 μB per formula unit, has a gap that is 0.07 eV narrower."], "on_the_method": {"known_error": "We have no test on such salts of divalent manganese, and in our tests on ten ionic halides without moments, to which it gave 4 to 6 eV, HSE06 was 1.1 to 2.6 eV narrower than the measured band gap."}}, "run_times": {"this_property": ["HSE06 single point with band energies (16 atoms, 18 k-points, bands at 4 k-points, spin-polarised): 60 s on 16 vCPUs (Intel Xeon)."]}}